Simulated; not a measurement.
{"formula": "Cu3SbSe4", "space_group": "I-42m", "property": "relaxed structure and ground state", "method": {"name": "RPBE", "program": "dft", "in_general": "The crystal is relaxed with density functional theory in a plane-wave PAW code, using RPBE, a GGA functional, with spin. DFT starts from a learned potential's guess (PET-MAD or PET-OMat) where that lies near the starting structure, and from the starting structure too where the guess goes far. A few collinear magnetic orders are tried wherever a moment survives, and the relaxation keeps the starting symmetry unless such an order lowers it. All this is at 0 K, for perfectly ordered crystals, without zero-point energy, spin–orbit coupling, a Hubbard U or long-range dispersion forces."}, "values": {"volume_Å3_per_atom": 24.32, "density_g_per_cm3": 5.36, "formation_energy_eV_per_atom": -0.148, "band_gap_eV": 0.0, "magnetic_order": "none"}, "structure": {"cell": {"a": 5.803, "c": 11.554}, "sites": [["Cu", "2a", 0, 0, 0], ["Cu", "4d", 0, 0.5, 0.25], ["Sb", "2b", 0, 0, 0.5], ["Se", "8i", 0.2335, 0.2335, 0.1338]], "relaxed_in": "RPBE", "starting_structure": "a measured one from the Crystallography Open Database", "before_relaxation": {"space_group": "I-42m", "cell": {"a": 5.661, "c": 11.28}, "sites": [["Cu", "2a", 0, 0, 0], ["Cu", "4d", 0, 0.5, 0.25], ["Sb", "2b", 0, 0, 0.5], ["Se", "8i", 0.2421, 0.2421, 0.1313]]}}, "measured": ["Measured at an unlisted temperature: a = 5.661 Å and c = 11.280 Å (Zeitschrift für Kristallographie 209, 685, 1994; COD 8104120). The relaxed volume is 7.6% larger. In the measured cell, the relaxed fractional coordinates put every atom within 0.08 Å of its measured place."], "notes_on_the_results": {"notes": ["Relaxed Cu₃SbSe₄: space group I-42m, 8 atoms in the primitive cell, 24.32 Å³ per atom, 5.36 g/cm³", "Neighbours: Cu1 has 4 Se at 2.46 Å [CuSe₄ tetrahedron, angles 102 to 113°]. Cu2 has 4 Se at 2.46 Å [CuSe₄ tetrahedron, angles 107 to 114°]. Sb has 4 Se at 2.68 Å [SbSe₄ tetrahedron]. Se has 3 Cu at 2.46 Å and 1 Sb at 2.68 Å.", "Formation energy: −0.148 eV per atom, from fcc Cu (space group Fm-3m), rhombohedral Sb (space group R-3m) and trigonal Se (space group P3_121).", "Magnetism: no moments. No lower state came from starting with parallel spins.", "Band gap (RPBE): none, so it is a metal. The density of states at the Fermi level, averaged over about 0.1 eV, is 0.38 per eV per atom."]}, "run_times": {"this_calculation": ["RPBE single point, 5 runs (8 atoms): from 10 s (200 k-points, light settings) to 54 s (200 k-points, spin-polarised, light settings) on 4 vCPUs (Intel Xeon), summing to 2.3 min.", "RPBE relaxation (8 atoms, 200 k-points, 5 steps): 70 s on 4 vCPUs (Intel Xeon).", "RPBE single point with band energies (8 atoms, 245 k-points, bands at 105 k-points): 47 s on 4 vCPUs (Intel Xeon).", "Together these used 17 vCPU-minutes."]}}